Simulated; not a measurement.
{"formula": "Mg2RuPt9", "space_group": "P4/mmm", "property": "electric field gradients and quadrupole couplings", "method": {"name": "r²SCAN", "program": "dft", "known_error": "In our tests on 74 crystals, none a known magnet or with a U, 83 quadrupole couplings lay typically 10% from the measured ones, but small ones can be far off, and in four salts with nearly degenerate d orbitals Fe's Mössbauer splittings were mostly 1.6 to 3 times too large."}, "notes": ["Spin–orbit coupling is left out, which can move the gradients at and beside Pt. In our tests it moved some heavy elements' by next to nothing, and Bi's in Bi₂Se₃ by over half.", "The gradients are those of the magnetic state, whose order, uneven filling of the orbitals or slight distortion can give a site a gradient or an asymmetry that the structure's symmetry forbids.", "The remaining notes are on the crystal's structure and ground state.", "The magnetic orders were compared without spin–orbit coupling, which is strong on Ru, and can change which is lowest.", "r²SCAN can give a metal moments that are too large, or that the real one lacks, and can choose the wrong order."], "caution": "Some of these results are doubtful; see the notes after them.", "values": {"sites": null}, "structure": {"cell": {"a": 3.925, "c": 11.791}, "sites": [["Mg", "2g", 0, 0, 0.3357], ["Ru", "1a", 0, 0, 0], ["Pt", "1c", 0.5, 0.5, 0], ["Pt", "2e", 0, 0.5, 0.5], ["Pt", "2h", 0.5, 0.5, 0.3335], ["Pt", "4i", 0, 0.5, 0.1657]], "relaxed_in": "r²SCAN", "starting_structure": "a calculated one from the Alexandria database"}, "ground_state": {"method": "r²SCAN", "program": "dft", "energy_above_hull_meV_per_atom": 16, "magnetic_order": "antiferromagnetic"}, "notes_on_the_results": {"notes": ["The gradients are for atoms at rest. Vzz is the tensor's principal value of largest size, in 10²¹ V/m², and η its asymmetry. A site's number counts its element's sites in the structure's order. None is given as a value, since a gradient at Pt didn't settle.", "The gradient at Pt1 didn't settle, since its Vzz of about −2.16 changes by 1.15 on a coarser mesh of k-points.", "At Pt2, Vzz = −11.1 at right angles to c and η = 0.18.", "At Pt3, Vzz = −9.48 along c and η = 0.", "At Pt4, Vzz = −4.73 at right angles to c and η = 0.45.", "By Löwdin's projections, Pt2's d orbitals hold 9.09 electrons, and dxy + dx²−y² − (dxz + dyz)/2 − dz² is +0.15, with z along the axis of Vzz; Pt3's d orbitals hold 9.09 electrons, and dxy + dx²−y² − (dxz + dyz)/2 − dz² is +0.15, with z along the axis of Vzz; Pt4's d orbitals hold 9.01 electrons, and dxy + dx²−y² − (dxz + dyz)/2 − dz² is +0.07, with z along the axis of Vzz. These counts move charge from anions to cations, so they compare only between sites with like neighbours, and to about 0.03 electron. A positive imbalance makes Vzz more positive, but uneven p orbitals, which aren't counted, often outweigh it.", "Vzz at other sites: Mg −0.03, Ru +0.58. Vzz at Ru is unsure, since it changes much with the k-points.", "At another element's site that isn't called unsure, a coarser mesh of k-points may change the gradient by up to a quarter, or by 0.04 × 10²¹ V/m² where it is small."]}, "run_times": {"this_property": ["r²SCAN single point with electric field gradients, 2 runs (24 atoms, spin-polarised, 800 eV cutoff): 70 s (324 k-points) and 2.7 min (512 k-points) on 16 vCPUs.", "r²SCAN single point (24 atoms, 324 k-points, spin-polarised): 43 s on 16 vCPUs (AMD EPYC).", "Together these used 74 vCPU-minutes."]}}